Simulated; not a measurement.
{"material": "P6₃/mmc Nb₄AlC₃(0001) on Fm-3m Ca(100)", "family": "joints between two conductors", "design": {"substrate": "Ca", "film": "Nb4AlC3", "fit": 1}, "method": "One abrupt interface between two stoichiometric slabs in vacuum, at 0 K, with the film strained to the substrate. Indices are on the axes of each space group's standard setting. Each crystal was relaxed beforehand in r²SCAN+rVV10 in VASP. The learned potential PET-MAD ranked its faces and endings, and with D3 chose the arrangement, and but for magnetic metals and some other magnets set the film's thinning and inner displacements and each slab's far face, which DFT holds as they are. r²SCAN+rVV10 in our DFT code (PAW, 480 eV, dipole correction) relaxed up to 6 Å on each side of the interface, and the same atoms of each slab alone, for up to three pairs of endings. The values are those of the pair with the highest work of separation less the cost of its two cuts, which is the potential's less what the bare slabs gain in DFT.", "check_against_measurements": {"summary": "The works were compared with published values for 30 pairs. The 6 pairs of solid elements, whose values rest on estimated surface energies, were 0.27 J/m² off (root mean square), but the 24 of a metal on a carbide, nitride or boride, mostly measured as liquid drops and then raised by 28% (the median by which the solid metals' calculated surface energies exceed their liquids' measured surface tensions), were 1.3 J/m² too high on average, and their differences hardly beat predicting none (1.15 against 1.26 J/m²). The work functions of 41 faces, nearly all of elements, were 0.31 eV off, and 0.11 eV too low on average. Works between other compounds, and the distance, are unchecked. About a fifth of the library was added after this comparison: most of its magnets, ordered alloys and semimetals, every crystal of over 24 atoms, and those with Pr, Nd or a noble gas.", "properties": {"work of separation": {"bar": "missed, with an error in a change of 1.18 J/m², against a bar of 0.45 and 1.44 for predicting no change", "least_change_taken_as_resolved": "1.45 J/m²"}, "contact potential": {"bar": "missed, with an error in a change of 0.41 eV, against a bar of 0.30 and 0.82 for predicting no change", "least_change_taken_as_resolved": "0.45 eV"}}}, "warnings": ["Nothing tests how far the two crystals would react in time, or whether this interface could be grown. Other faces, endings or oxygen contents can give very different values."], "substrate": {"formula": "Ca", "space_group": "Fm-3m", "lattice_lengths_A": [5.555, 5.555, 5.555], "face": "(100)", "cells_in_the_ending": 1, "outer_planes_before_relaxing": "Ca, Ca at 2.8 Å", "bare_work_function_eV": 2.84}, "film": {"formula": "Nb4AlC3", "space_group": "P6_3/mmc", "lattice_lengths_A": [3.135, 3.135, 24.262], "face": "(0001)", "cells_in_the_ending": 1, "outer_planes_before_relaxing": "Nb, C at 1.2 Å, Nb at 2.5 Å", "on_the_relaxed_bare_face": "each element's outermost atom lies at a depth of 0.0 Å for Nb, 1.1 Å for C and 9.8 Å for Al", "note": "The lattice lengths are the unstrained crystal's, and the bare levels the strained film's.", "bare_work_function_eV": 4.56}, "fit": "9 cells of Nb₄AlC₃(0001) on 5 of Ca(100), with [1-100] along [001], in 77.1 Å² and 97 atoms; the film is strained by +2.3% and −1.6% in the plane and −0.1% along its normal", "values": {"work_of_separation_J_per_m2": 1.9, "shortest_distance_across_A": 3.19, "contact_potential_eV": 1.73}, "standard_errors": {}, "definitions": {"work_of_separation_J_per_m2": "The energy to part the interface into two relaxed slabs, with the film still strained.", "shortest_distance_across_A": "The shortest distance between an atom of the substrate and one of the film.", "contact_potential_eV": "The film's work function less the substrate's, on the bare faces that join."}, "search": ["the learned potential PET-MAD, with D3's dispersion, relaxed 32 placings of 2 pairs of endings, and has a work of separation of 2.18 J/m² for this one", "Nb₄AlC₃ ends, before relaxing and in one cell of its face, in Nb, C at 1.2 Å, Nb at 2.5 Å"], "other_endings": ["in the same DFT with Nb₄AlC₃ ending in Al, Nb at 2.3 Å, which ranks 0.18 J/m² behind: contact potential +1.49 eV and work of separation 1.77 J/m², with a bare work function of 4.32 eV for Nb₄AlC₃ and Al–Ca nearest across (its joined cell's furthest atom, of Al, moved 0.92 Å)"], "bonding": "shortest distance across 3.19 Å (Nb–Ca, the film's atom first); contacts within 1.17 times their covalent radii and 0.7 Å of both atoms' shortest: Nb–Ca 19.4 per nm² at 3.19–3.80 Å", "structure": {"cell_A": [[3.928, 3.928, 0.0], [-11.784, 7.856, 0.0], [0.0, 0.0, 38.4]], "symbols": "Ca Ca Ca Ca Ca Ca Ca Ca Ca Ca Ca Ca Ca Ca Ca Ca Ca Ca Ca Ca Ca Ca Ca Ca Ca Al Nb C Nb C Nb C Nb Al Nb C Nb C Nb C Nb Al Nb C Nb C Nb C Nb Al Nb C Nb C Nb C Nb Al Nb C Nb C Nb C Nb Al Nb C Nb C Nb C Nb Al Nb C Nb C Nb C Nb Al Nb C Nb C Nb C Nb Al Nb C Nb C Nb C Nb", "substrate_atoms": 25, "positions_from_the_learned_potential_A": [[-7.86, 7.85, 7.35], [-5.89, 9.82, 10.04], [-7.86, 7.86, 12.8], [-5.89, 9.82, 15.57], [-7.82, 7.88, 18.47], [-3.93, 3.92, 7.35], [-1.97, 5.89, 10.04], [-3.93, 3.93, 12.8], [-1.96, 5.89, 15.55], [-3.87, 3.89, 18.47], [-3.93, 7.85, 7.35], [-5.89, 5.89, 10.04], [-3.93, 7.86, 12.8], [-5.89, 5.89, 15.57], [-3.93, 7.82, 18.46], [-7.86, 11.78, 7.35], [-9.82, 9.82, 10.04], [0.0, 0.0, 12.8], [-9.82, 9.82, 15.57], [3.9, 3.91, 18.46], [-0.0, 3.92, 7.35], [-1.97, 1.96, 10.04], [-0.0, 3.93, 12.8], [-1.96, 1.96, 15.55], [-0.02, 3.97, 18.47], [-2.69, 2.05, 31.05], [1.66, 4.22, 28.84], [-0.97, 1.59, 27.67], [-2.72, 2.02, 26.37], [1.63, 4.19, 25.03], [-1.0, 1.57, 23.72], [-2.76, 1.99, 22.38], [1.63, 4.17, 21.24], [-4.87, 4.23, 31.05], [-0.53, 6.4, 28.84], [-3.15, 3.77, 27.67], [-4.9, 4.2, 26.37], [-0.55, 6.37, 25.03], [-3.18, 3.74, 23.71], [-4.92, 4.17, 22.4], [-0.58, 6.33, 21.23], [-1.82, 5.1, 31.05], [-1.4, 3.35, 28.84], [-0.1, 4.65, 27.67], [-1.85, 5.08, 26.37], [-1.42, 3.32, 25.03], [-0.13, 4.62, 23.71], [-1.88, 5.04, 22.38], [-1.47, 3.29, 21.23], [-7.05, 6.41, 31.05], [-6.64, 4.65, 28.84], [-5.33, 5.96, 27.67], [-7.08, 6.39, 26.37], [-6.66, 4.63, 25.03], [-5.36, 5.93, 23.73], [-7.12, 6.36, 22.39], [-6.65, 4.62, 21.26], [-4.0, 7.28, 31.05], [-3.58, 5.53, 28.84], [-2.28, 6.83, 27.67], [-4.03, 7.26, 26.37], [-3.6, 5.5, 25.03], [-2.31, 6.8, 23.72], [-4.05, 7.25, 22.4], [-3.63, 5.5, 21.24], [-9.24, 8.59, 31.05], [-8.82, 6.84, 28.84], [-7.52, 8.14, 27.67], [-9.27, 8.57, 26.37], [-8.84, 6.81, 25.03], [-7.55, 8.1, 23.72], [-9.29, 8.53, 22.39], [-8.88, 6.77, 21.24], [-6.18, 9.47, 31.05], [-5.76, 7.71, 28.84], [-4.46, 9.01, 27.67], [-6.21, 9.44, 26.37], [-5.79, 7.68, 25.03], [-4.49, 8.99, 23.72], [-6.24, 9.41, 22.39], [-5.81, 7.66, 21.24], [0.36, 2.92, 31.05], [0.78, 1.16, 28.84], [2.09, 2.46, 27.67], [0.34, 2.9, 26.37], [0.76, 1.13, 25.03], [2.06, 2.43, 23.73], [0.3, 2.88, 22.4], [0.75, 1.15, 21.26], [3.42, 3.79, 31.05], [-7.95, 9.89, 28.84], [-10.57, 7.26, 27.67], [3.39, 3.77, 26.37], [-7.97, 9.86, 25.03], [-10.6, 7.24, 23.72], [3.38, 3.75, 22.4], [-7.99, 9.85, 21.24]], "relaxed_positions_A": [[-7.86, 7.85, 7.35], [-5.89, 9.82, 10.04], [-7.86, 7.86, 12.8], [-5.89, 9.82, 15.55], [-7.84, 7.86, 18.43], [-3.93, 3.92, 7.35], [-1.97, 5.89, 10.04], [-3.93, 3.93, 12.8], [-1.96, 5.89, 15.54], [-3.9, 3.91, 18.42], [-3.93, 7.85, 7.35], [-5.89, 5.89, 10.04], [-3.93, 7.86, 12.8], [-5.89, 5.89, 15.55], [-3.93, 7.84, 18.41], [-7.86, 11.78, 7.35], [-9.82, 9.82, 10.04], [0.0, 0.0, 12.8], [-9.82, 9.82, 15.55], [3.92, 3.92, 18.41], [-0.0, 3.92, 7.35], [-1.97, 1.96, 10.04], [0.0, 3.93, 12.8], [-1.96, 1.96, 15.54], [-0.01, 3.95, 18.42], [-2.69, 2.05, 31.07], [1.65, 4.22, 28.86], [-0.97, 1.59, 27.69], [-2.72, 2.02, 26.39], [1.63, 4.19, 25.07], [-1.0, 1.57, 23.74], [-2.77, 1.99, 22.41], [1.63, 4.17, 21.28], [-4.88, 4.23, 31.07], [-0.53, 6.4, 28.86], [-3.16, 3.77, 27.69], [-4.91, 4.2, 26.39], [-0.56, 6.37, 25.07], [-3.18, 3.75, 23.73], [-4.92, 4.18, 22.42], [-0.6, 6.33, 21.27], [-1.82, 5.1, 31.07], [-1.4, 3.34, 28.86], [-0.1, 4.64, 27.69], [-1.85, 5.08, 26.39], [-1.43, 3.32, 25.07], [-0.13, 4.62, 23.73], [-1.88, 5.03, 22.41], [-1.47, 3.27, 21.27], [-7.06, 6.41, 31.07], [-6.64, 4.65, 28.86], [-5.34, 5.95, 27.69], [-7.09, 6.39, 26.39], [-6.66, 4.63, 25.07], [-5.36, 5.93, 23.74], [-7.12, 6.37, 22.42], [-6.66, 4.62, 21.29], [-4.0, 7.28, 31.07], [-3.59, 5.53, 28.86], [-2.28, 6.83, 27.69], [-4.03, 7.26, 26.39], [-3.61, 5.5, 25.07], [-2.31, 6.8, 23.74], [-4.05, 7.25, 22.43], [-3.63, 5.5, 21.28], [-9.24, 8.59, 31.07], [-8.82, 6.84, 28.86], [-7.52, 8.14, 27.69], [-9.27, 8.57, 26.39], [-8.85, 6.81, 25.07], [-7.55, 8.11, 23.72], [-9.29, 8.54, 22.42], [-8.9, 6.76, 21.28], [-6.19, 9.46, 31.07], [-5.77, 7.71, 28.86], [-4.47, 9.01, 27.69], [-6.22, 9.44, 26.39], [-5.79, 7.68, 25.07], [-4.49, 8.98, 23.73], [-6.26, 9.4, 22.41], [-5.81, 7.65, 21.27], [0.36, 2.92, 31.07], [0.78, 1.16, 28.86], [2.08, 2.46, 27.69], [0.33, 2.89, 26.39], [0.76, 1.14, 25.07], [2.06, 2.44, 23.74], [0.31, 2.88, 22.42], [0.75, 1.14, 21.29], [3.42, 3.79, 31.07], [-7.95, 9.89, 28.86], [-10.58, 7.26, 27.69], [3.39, 3.77, 26.39], [-7.97, 9.87, 25.07], [-10.6, 7.24, 23.73], [3.37, 3.75, 22.43], [-8.01, 9.85, 21.27]], "largest_force_eV_per_A": 0.029}, "run_times": ["structure search with the learned potential PET-MAD and D3 (97 atoms): 77 s on 16 vCPUs (Intel Xeon).", "r²SCAN+rVV10 relaxation of a slab in our DFT code, 4 runs (72 to 97 atoms): 171 to 1,811 s each on 16 vCPUs (Intel Xeon).", "r²SCAN+rVV10 single point of a slab in our DFT code, 4 runs (72 to 97 atoms): 50 to 399 s each on 16 vCPUs (Intel Xeon).", "r²SCAN+rVV10 relaxation of a slab in our DFT code (25 atoms): 39 s on 16 vCPUs (AMD EPYC).", "r²SCAN+rVV10 single point of a slab in our DFT code (25 atoms): 55 s on 16 vCPUs (AMD EPYC)."]}